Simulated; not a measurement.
{"formula": "Cu3PS4", "space_group": "Pmn2_1", "property": "Seebeck coefficient against doping and temperature", "of": {"carriers": "electrons"}, "method": {"name": "Boltzmann equation at a constant relaxation time, on r²SCAN's bands with spin–orbit coupling", "program": "The DFT code and BoltzTraP2 26.3.1", "known_error": "In our only tests with gaps over 1 eV in r²SCAN, on three oxides and TiCoSb, whose gaps reach 2.2 eV, it fell short of all 14 measured coefficients, typically by a third."}, "notes": ["BoltzTraP2 interpolated the bands from 275 k-points that symmetry leaves distinct, and misses further points near the edges by about 1 meV.", "Each mass is that of one parabolic band with as many electrons and the same conductivity or Seebeck coefficient.", "The values without an axis are for grains of all orientations side by side.", "While one sign of carrier conducts, the coefficient depends on how the relaxation time changes with energy, and not on its length. The second set of values has scattering in proportion to the density of states, which in doped crystals missed measurements by more, nearly always falling short, and sometimes had the wrong sign.", "The highest power factor is sought among the dopings of 10¹⁷ to 10²¹ per cm³ that give the coefficient the carriers' own sign, and leave the Fermi level within 0.5 eV of the gap.", "Doping only moves the Fermi level in the static crystal's bands, which is crude at 10²¹ per cm³. Phonon drag and polarons are left out, and whether the crystal can be so doped or so heated isn't calculated.", "The remaining notes are on the crystal's structure and ground state.", "r²SCAN puts Cu's and Ag's filled d levels too high, so such a compound's gap is typically 0.6 to 1.1 eV too narrow, and can close."], "values": {"net_doping_per_cm3": [1e+18, 1e+19, 1e+20, 1e+21], "seebeck_coefficient_microvolt_per_K": {"300 K": [-613, -417, -232, -77], "600 K": [-708, -510, -313, -129], "900 K": [-742, -550, -352, -159]}, "seebeck_coefficient_with_scattering_by_density_of_states_microvolt_per_K": {"300 K": [-505, -310, -143, -51], "600 K": [-637, -439, -250, -95], "900 K": [-691, -500, -305, -126]}, "seebeck_coefficient_by_axis_microvolt_per_K": {"a": {"300 K": [-620, -424, -239, -83], "600 K": [-715, -517, -321, -135], "900 K": [-750, -556, -358, -162]}, "b": {"300 K": [-576, -380, -206, -74], "600 K": [-689, -491, -297, -118], "900 K": [-712, -540, -343, -155]}, "c": {"300 K": [-606, -409, -223, -62], "600 K": [-691, -493, -297, -113], "900 K": [-726, -537, -339, -149]}}, "conductivity_over_relaxation_time_1e18_per_ohm_m_s": {"300 K": [0.034, 0.33, 3.2, 27], "600 K": [0.028, 0.28, 2.8, 25], "900 K": [0.025, 0.24, 2.4, 22]}, "conductivity_over_relaxation_time_by_axis_1e18_per_ohm_m_s": {"a": {"300 K": [0.065, 0.65, 6.3, 57], "600 K": [0.058, 0.58, 5.8, 53], "900 K": [0.052, 0.52, 5.2, 48]}, "b": {"300 K": [0.0074, 0.072, 0.62, 4.6], "600 K": [0.005, 0.05, 0.48, 3.9], "900 K": [0.0041, 0.04, 0.4, 3.4]}, "c": {"300 K": [0.028, 0.28, 2.7, 20], "600 K": [0.022, 0.22, 2.1, 17], "900 K": [0.018, 0.17, 1.7, 15]}}, "undoped_seebeck_coefficient_microvolt_per_K": {"900 K": -183}, "undoped_seebeck_coefficient_with_scattering_by_density_of_states_microvolt_per_K": {"900 K": -104}, "undoped_seebeck_coefficient_by_axis_microvolt_per_K": {"a": {"900 K": -443}, "b": {"900 K": 493}, "c": {"900 K": 35}}, "undoped_conductivity_over_relaxation_time_1e18_per_ohm_m_s": {"900 K": 0.0028}, "undoped_conductivity_over_relaxation_time_by_axis_1e18_per_ohm_m_s": {"a": {"900 K": 0.0049}, "b": {"900 K": 0.0011}, "c": {"900 K": 0.0024}}, "undoped_carriers_of_each_sign_per_cm3": {"900 K": 6.8e+16}, "fermi_level_above_the_conduction_band_bottom_eV": {"300 K": [-0.11, -0.05, 0.02, 0.13], "600 K": [-0.29, -0.17, -0.05, 0.11], "900 K": [-0.49, -0.31, -0.13, 0.08]}, "conductivity_mass_in_electron_masses": {"300 K": [0.84, 0.84, 0.87, 1.0], "600 K": [1.0, 1.0, 1.0, 1.1], "900 K": [1.2, 1.2, 1.2, 1.3]}, "seebeck_mass_in_electron_masses": {"300 K": [2.5, 2.6, 2.7, 2.7], "600 K": [2.6, 2.6, 2.6, 2.5], "900 K": [2.4, 2.4, 2.4, 2.2]}, "highest_power_factor_over_relaxation_time_1e10_W_per_m_K2_s": {"300 K": 22, "600 K": 44, "900 K": 56}, "doping_at_that_power_factor_per_cm3": {"300 K": 3e+20, "600 K": 6e+20, "900 K": 8e+20}, "seebeck_coefficient_at_that_power_factor_microvolt_per_K": {"300 K": -148, "600 K": -167, "900 K": -181}, "gap_of_these_bands_eV": 1.39}, "structure": {"cell": {"a": 7.219, "b": 6.291, "c": 6.039}, "sites": [["Cu", "2a", 0, 0.1514, 0], ["Cu", "4b", 0.247, 0.3248, 0.4923], ["P", "2a", 0, 0.8256, 0.5026], ["S", "2a", 0, 0.1355, 0.6231], ["S", "2a", 0, 0.8213, 0.1581], ["S", "4b", 0.2372, 0.668, 0.6182]], "relaxed_in": "r²SCAN", "starting_structure": "a measured one from the Crystallography Open Database"}, "ground_state": {"method": "r²SCAN", "program": "dft", "energy_above_hull_meV_per_atom": 0, "magnetic_order": "none"}, "notes_on_the_results": {"notes": ["The bands have a gap of 1.39 eV, against a gap of 1.39 eV without spin–orbit coupling.", "Within 0.3 eV of their bottom, the conduction bands have minima at a point near k = (0, 0, 0.38) (2 valleys), at the zone-boundary point k = (0, 0, 0.5) (one valley, with one spin, 0.04 eV higher) and at Γ (one valley, 0.05 eV higher). Here k is in the reciprocal axes of the conventional cell. Valleys with a barrier of under 15 meV between them count as one. Where the coupling parts the spins, a valley that is named for a point may lie beside it.", "The undoped values hang on the gap, and the coefficient above all on the assumption that electrons and holes have the same relaxation time. At 900 K they hold only for a perfect crystal, since a real one's defects can outnumber so few carriers. At 300 and 600 K the gap is too wide for the sums to give them."]}, "run_times": {"this_property": ["r²SCAN+SOC single point with band energies, 3 runs (16 atoms, 36 k-points): from 1.7 min (bands at 36 k-points) to 4.9 min (bands at 155 k-points) on 16 vCPUs, summing to 10 min.", "BoltzTraP2, band interpolation and Boltzmann transport (16 atoms, 30 bands, 275 irreducible k-points): 9 s on 4 vCPUs (AMD EPYC).", "BoltzTraP2, band interpolation and search for valleys (16 atoms, 30 bands, 275 irreducible k-points): 4 s on 4 vCPUs (AMD EPYC).", "Together these used 2.7 vCPU-hours."]}}